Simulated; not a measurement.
{"formula": "PtRuO4", "space_group": "I4_1md", "property": "refractive index and optical absorption", "method": {"name": "r²SCAN by independent particles, moved to HSE06's gap, without excitons, local fields, phonons or spin–orbit coupling", "program": "dft", "known_error": "We have no test on magnets, and in our tests on 54 other crystals with direct gaps over 1.2 eV, it missed the refractive index measured below the gap by 3% on average."}, "notes": ["Spin–orbit coupling, which is left out, may change the gap and this spectrum.", "The onsets share the error of HSE06's gap. In our one test on a magnet of a 4d or 5d metal HSE06's gap was about 2 eV wider than the measured one, and in 44 magnetic insulators of 3d metals it missed by 0.7 eV on average.", "Coordinates of k are in the reciprocal axes of the conventional cell.", "The remaining notes are on the crystal's structure and ground state.", "The magnetic orders were compared without spin–orbit coupling, which is strong on Ru, and can change which is lowest.", "r²SCAN can choose the wrong magnetic order, or give one to a crystal that really has none."], "caution": "Some of these results are doubtful; see the notes after them.", "structure": {"cell": {"a": 6.399, "c": 6.276}, "sites": [["Pt", "4a", 0, 0, 0], ["Ru", "4a", 0, 0, 0.4962], ["O", "8b", 0, 0.3058, 0.5008], ["O", "8b", 0, 0.3104, 0.9954]], "relaxed_in": "r²SCAN", "starting_structure": "a calculated one from the Alexandria database"}, "values": {"refractive_index_at_long_wavelengths": 3.23, "electronic_permittivity": 10.4, "refractive_index_at_589_nm": 4.14, "refractive_index_at_589_nm_by_polarisation": {"across c": 4.18, "along c": 4.09}, "birefringence_at_long_wavelengths": 0.084, "birefringence_at_589_nm": 0.088, "abbe_number": null, "onset_of_direct_absorption_at_1_per_μm_eV": 1.95, "onset_above_band_gap_eV": 0.47, "onset_of_direct_absorption_at_10_per_μm_eV": 2.08, "direct_absorption_at_589_nm_per_μm": 11, "efficiency_of_an_ideal_solar_cell_0.5_μm_thick_by_direct_absorption_percent": 17.1}, "ground_state": {"method": "r²SCAN", "program": "dft", "energy_above_hull_meV_per_atom": 0, "magnetic_order": "antiferromagnetic"}, "notes_on_the_results": {"notes": ["Every transition is moved up by 1.40 eV, which makes the least direct gap 1.91 eV, as in HSE06. The band gap in HSE06 is 1.48 eV, and without phonons nothing is absorbed between the two.", "The transition across r²SCAN's least direct gap, at a point near k = (0.38, 0, 0), is forbidden or nearly so: its Kane energy 2|p|²/m is under 0.01 eV. No transition at that point up to 3.0 eV higher has a mean Kane energy of 1 eV.", "Some polarisation reaches 1 per μm at 1.93 eV, and at 2.08 eV all of them do, a spread of 0.14 eV. By axis, it is first reached at 1.93 eV across c and 2.08 eV along c.", "Up to 9 eV, the mean ε₂, smoothed by 0.1 eV, has peaks of 18 at 2.9 eV and 9.3 at 7.7 eV.", "Light of 589 nm lies above the direct gap, so the index there is the real part of a complex one, which we haven't tested and which can change fast with the wavelength. The mean index rises by 0.3704 from 656 to 486 nm, for an Abbe number of 8.5, which doesn't count, since the crystal absorbs at or near those wavelengths.", "Sunlight (AM1.5G) offers 29.7 mA/cm² above the band gap of 1.48 eV, of which a film 500 nm thick on a mirror, with no reflection at its front, absorbs 16.0 by direct transitions. With only the radiative loss of a perfect absorber with that gap, a film's efficiency would be 17.1%. With so indirect a gap a real film also absorbs with a phonon's help, as silicon does, and could be far more efficient. That is as uncertain as the absorption near the edge.", "The shift exceeds the gap that it corrects, so the strength of the absorption near the edge is uncertain. Where that absorption is strong, the index is uncertain too, even at long wavelengths. In a magnet one shift for all transitions is crude, and those within an ion's own shell, which colour many such crystals, are missing. If p, d or f levels of Pt form a band edge, spin–orbit coupling mixes them, which can brighten a weak or forbidden transition, though not one that parity forbids, and can shrink the spread between polarisations.", "HSE06 can hold up moments and open a false gap in a compound of a 4d or 5d metal that is really a metal, as many ruthenates and molybdates are.", "The remaining notes are on the crystal's structure and ground state.", "Without a U, the gap in r²SCAN of a compound with moments on an open d shell can be several times too narrow."]}, "run_times": {"this_property": ["HSE06 single point with band energies (12 atoms, 4×4×4 k-mesh, bands at 4 k-points, spin-polarised): 36 s on 16 vCPUs (AMD EPYC).", "r²SCAN single point with independent-particle optics (12 atoms, 360 k-points, 109 bands, k·p interpolation between the k-points, spin-polarised): 58 s on 16 vCPUs (AMD EPYC).", "r²SCAN single point with independent-particle optics (12 atoms, 360 k-points, 1 k-point for the optics, 36 empty bands, spin-polarised): 36 s on 16 vCPUs (AMD EPYC).", "Together these used 35 vCPU-minutes."]}}